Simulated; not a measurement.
{"formula": "NaAg4Br6", "space_group": "Amm2", "property": "plasma frequency and Fermi velocity", "method": {"name": "r²SCAN+rVV10", "program": "The DFT code and BoltzTraP2 26.3.1", "known_error": "In our tests on 28 metals, its plasma frequencies missed the measured ones by 13% in the median and were mostly too high, most of all in the magnets Fe and FeSn, at 1.7 and 2.6 times the measured."}, "notes": ["BoltzTraP2 interpolated the bands from 1010 irreducible k-points. The sums over the Fermi surface are at 300 K, without spin–orbit coupling. The plasma frequency is Drude's, unscreened. All electrons are taken to have one mean free path λ, which isn't calculated. Correlations that make electrons heavier are left out."], "caution": "The crystal's structure or ground state is in some doubt; see the notes after the results.", "values": {"plasma_frequency_eV": 1.97, "rms_fermi_velocity_1e5_m_per_s": 3.0, "resistivity_times_mean_free_path_1e-16_ohm_m2": 40.7, "lowest_plasma_frequency_eV": 0.69, "highest_plasma_frequency_eV": 3.13, "resistivity_times_mean_free_path_along_best_axis_1e-16_ohm_m2": 16.4, "resistivity_times_mean_free_path_along_worst_axis_1e-16_ohm_m2": 232}, "structure": {"cell": {"a": 5.905, "b": 5.566, "c": 16.734}, "sites": [["Na", "2a", 0, 0, 0], ["Ag", "2a", 0, 0, 0.3277], ["Ag", "2a", 0, 0, 0.6601], ["Ag", "2b", 0.5, 0, 0.5004], ["Ag", "2b", 0.5, 0, 0.8239], ["Br", "2a", 0, 0, 0.1668], ["Br", "2a", 0, 0, 0.4933], ["Br", "2a", 0, 0, 0.8273], ["Br", "2b", 0.5, 0, 0.3349], ["Br", "2b", 0.5, 0, 0.6621], ["Br", "2b", 0.5, 0, 0.9899]], "relaxed_in": "r²SCAN+rVV10", "starting_structure": "a calculated one from the Alexandria database"}, "ground_state": {"method": "r²SCAN+rVV10", "program": "dft", "energy_above_hull_meV_per_atom": 20, "magnetic_order": "none"}, "notes_on_the_results": {"notes": ["The plasma frequency is 3.13 eV along b, 1.18 along c and 0.69 along a, with a root mean square of 1.97. On their own k-mesh, these sums have 0.41 states per eV and atom at the Fermi level.", "The resistivity times λ is 16.4 × 10⁻¹⁶ Ω m² along b, 122 along c and 232 along a, with a harmonic mean of 40.7.", "The remaining notes are on the crystal's structure and ground state.", "The crystal's relaxation began in space group P1 with 11 atoms in the primitive cell, and ended within 0.03 Å of the higher symmetry of space group Amm2.", "The ground state's Fermi level lies about 0.2 eV below a gap of about 1.9 eV, with 1 hole between them for every 11 atoms.", "By the formula's charges, there are holes on its Ag or its anions, which r²SCAN+rVV10 may spread too far. So the real crystal may have moments or a gap, as most other salts with such holes do in our calculations."]}, "run_times": {"this_property": ["r²SCAN+rVV10 single point with band energies, 5 runs (11 atoms, 196 k-points): from 25 s (bands at 320 k-points) to 78 s (bands at 1,010 k-points) on 16 vCPUs, summing to 4.1 min.", "BoltzTraP2, band interpolation and Boltzmann transport, 3 runs (11 atoms, 6 bands): from 3 s (136 irreducible k-points) to 6 s (1,010 irreducible k-points) on 4 vCPUs (AMD EPYC), summing to 12 s.", "Together these used 66 vCPU-minutes."]}}